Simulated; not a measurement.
{"formula": "Mn3Sn2", "space_group": "Pnma", "property": "magnetic ground state among collinear orders", "method": {"name": "r²SCAN", "program": "dft", "known_error": "On metals of V to Ni other than oxides and halides in our tests, it told rightly whether a magnet has a net moment or is an antiferromagnet in 82 of 96, made strong magnets' net moments 14% too large on average, and gave moments to 13 of 22 that have no magnetic order. Its competing phases and elements may have used any of our builds. Put on one zero, their energies agreed within 0.13 meV per atom in nine of ten, but about one magnetic run in fifty ended in another state."}, "notes": ["The moments are spins alone, and a site's is that within a sphere whose radius is about 0.4 of its atom's shortest bond.", "A label such as Mn1 counts that element's sites, in the structure's order.", "The values with spin–orbit coupling rest on a further run, with no atom moved and the spins started along c. All the others leave it out.", "Moments that are too large can reverse the polarisation's sign, as they do in iron.", "In our tests r²SCAN made most magnetic metals' net moments too large, a few by over half. A weak moment can be several times too large, and even a large one may not be real.", "r²SCAN's large moments on Mn made several metals' volumes over 5% too large in our tests."], "caution": "Some of these results are doubtful; see the notes after them.", "values": {"magnetic_order": "ferromagnetic", "kind_of_order_is_decided_in_this_method": false, "net_moment_μB_per_formula_unit": 10.61, "magnetisation_T": 1.34, "site_moments_μB": {"Mn1": 3.47, "Mn2": 3.72, "Sn1": -0.15, "Sn2": -0.12}, "spin_polarisation_at_fermi_level_percent": -51, "with_spin_orbit": {"sizes_of_spin_moments_μB": {"Mn": {"from": 3.47, "to": 3.72}, "Sn": 0.14}, "net_spin_moment_μB_per_formula_unit": 10.6}, "without_it_on_the_same_k_points": {"sizes_of_spin_moments_μB": {"Mn": {"from": 3.47, "to": 3.72}, "Sn": 0.14}, "net_spin_moment_μB_per_formula_unit": 10.6}, "list_of_orders": [{"order": "parallel spins", "energy_meV_per_magnetic_atom": 0}, {"order": "spins opposed in none of the Mn2–Mn2 pairs at 2.72 Å, none of the Mn1–Mn2 pairs at 2.81 Å, half at 2.84 Å and none at 2.88 Å", "energy_meV_per_magnetic_atom": 24}, {"order": "spins opposed in none of the Mn2–Mn2 pairs at 2.72 Å, all of the Mn1–Mn2 pairs at 2.81 Å, none at 2.84 Å and all at 2.88 Å", "energy_meV_per_magnetic_atom": 26}, {"order": "spins opposed in all of the Mn2–Mn2 pairs at 2.72 Å, half of the Mn1–Mn2 pairs at 2.81 Å, half at 2.84 Å and half at 2.88 Å", "energy_meV_per_magnetic_atom": 77}]}, "structure": {"cell": {"a": 7.609, "b": 5.597, "c": 8.669}, "sites": [["Mn", "4c", 0.0892, 0.25, 0.1209], ["Mn", "8d", 0.2339, 0.5074, 0.8691], ["Sn", "4c", 0.4019, 0.25, 0.6408], ["Sn", "4c", 0.4388, 0.25, 0.0954]], "relaxed_in": "r²SCAN", "starting_structure": "a calculated one from the Materials Project"}, "ground_state": {"method": "r²SCAN", "program": "dft", "energy_above_hull_meV_per_atom": 0}, "notes_on_the_results": {"notes": ["By their coarse meshes of k-points, the list's energies can be several meV off.", "The polarisation is averaged over about 0.1 eV, and is negative since it favours the minority spin.", "Learned potentials relaxed some other structures of this formula and put them higher, and DFT didn't calculate them, so one may still be lower.", "The magnetic order is undecided, since the lowest states are too close to rank with confidence. One of them has opposed spins and no net moment, and the values are for another.", "This is the lowest state found from 11 collinear starts. The list's distances and energies, per Mn, are from rougher runs with fewer k-points, on the structure relaxed from parallel spins. With the two compared states relaxed and with the full k-points, the best other state (spins opposed in none of the Mn2–Mn2 pairs at 2.72 Å, all of Mn1–Mn2 at 2.81 Å, none at 2.84 Å and all at 2.88 Å) lies 2.3 meV per Mn higher. The list leaves out further states, from +26 up.", "The best other state, which lay at +26 meV per Mn in the rougher runs, has relaxed into a structure that differs from the ground state's by a strain of up to 0.9% and shifts of up to 0.14 Å. A start with parallel spins that is relaxed from there reaches no clearly lower form."]}}